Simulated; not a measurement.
{"formula": "Sc2ZrRh5B2", "space_group": "P4/mbm", "property": "relaxed structure and formation energy", "method": {"name": "r²SCAN", "program": "dft", "known_error": "On alloys and other crystals with few anions or none in our tests, it missed measured formation enthalpies by 0.05 eV per atom and volumes by 1.5% on average. Its competing phases and elements may have used any of our builds. Put on one zero, their energies agreed within 0.13 meV per atom in nine of ten, but about one magnetic run in fifty ended in another state."}, "notes": ["A learned potential took the relaxation's first steps, and DFT finished it. No distortion of lower symmetry was looked for, except any that an order of spins or orbitals brings, so the crystal may be unstable against one.", "The hull is built from a list of measured and predicted phases of these elements, in the same method. Most of those were relaxed by a learned potential and then loosely by DFT, which in a few left the potential's cell as it was.", "In our tests the cohesive energies of 22 transition metals missed by 0.4 eV per atom on average, and a compound carries its elements' errors in proportion.", "The states at the Fermi level are averaged over about 0.1 eV.", "A label such as Rh1 counts that element's sites, in the structure's order.", "Our list of phases has no other structure of this formula, so none was compared."], "values": {"formation_energy_eV_per_atom": -0.911, "energy_above_hull_meV_per_atom": 39, "cohesive_energy_eV_per_atom": 6.24, "band_gap_eV": 0.0, "states_at_fermi_level_per_eV_per_atom": 0.2, "unenhanced_sommerfeld_coefficient_mJ_per_K2_per_mol_of_atoms": 0.47, "density_g_per_cm3": 8.48, "volume_Å3_per_atom": 14.05, "magnetic_order": "none", "dimensions_of_bonding": 3, "is_polar": false, "nearest_neighbours_Å": {"Rh–B": 2.21, "Zr–Rh": 2.72, "Sc–B": 2.73}, "neighbours": {"Sc": "3 B (1 at 2.73 and 2 at 2.81 Å), 10 Rh (2 at 2.80, 4 at 2.91 and 4 at 2.97 Å), 2 Sc at 3.18 Å and 2 Zr at 3.48 Å", "Zr": "8 Rh at 2.72 Å, 2 Zr at 3.18 Å and 4 Sc at 3.48 Å", "Rh1": "4 B at 2.26 Å, 4 Rh at 2.69 Å and 4 Sc at 2.80 Å", "Rh2": "2 B at 2.21 Å (92° apart), 6 Rh (2 at 2.69 to 2.72 and 4 at 3.12 to 3.18 Å), 2 Zr at 2.72 Å and 4 Sc (2 at 2.91 and 2 at 2.97 Å)", "B": "6 Rh (4 at 2.21 and 2 at 2.26 Å) and 3 Sc (1 at 2.73 and 2 at 2.81 Å)"}, "lowest_mixture_of_other_formulas": [{"formula": "Sc3Rh5B2", "space_group": "P4/mbm", "share_of_atoms": 0.5, "formation_energy_eV_per_atom": -0.943, "structure_is_from": "the Materials Project"}, {"formula": "Zr2Rh6B", "space_group": "Fm-3m", "share_of_atoms": 0.3, "formation_energy_eV_per_atom": -0.882, "structure_is_by_analogy": true}, {"formula": "ZrB2", "space_group": "P6/mmm", "share_of_atoms": 0.1, "formation_energy_eV_per_atom": -1.063, "structure_is_from": "the Materials Project"}, {"formula": "ScRh", "space_group": "Pm-3m", "share_of_atoms": 0.1, "formation_energy_eV_per_atom": -1.075, "structure_is_from": "the Materials Project"}], "energy_above_that_mixture_meV_per_atom": 39}, "structure": {"cell": {"a": 9.406, "c": 3.176}, "sites": [["Sc", "4g", 0.1735, 0.6735, 0], ["Zr", "2a", 0, 0, 0], ["Rh", "2c", 0, 0.5, 0.5], ["Rh", "8j", 0.072, 0.2233, 0.5], ["B", "4g", 0.3789, 0.8789, 0]], "relaxed_in": "r²SCAN", "before_relaxation": {"source": "a calculated one from the Alexandria database", "space_group": "P4/mbm", "cell": {"a": 9.46, "c": 3.207}, "sites": [["Sc", "4g", 0.1734, 0.6734, 0], ["Zr", "2a", 0, 0, 0], ["Rh", "2c", 0, 0.5, 0.5], ["Rh", "8j", 0.0722, 0.2231, 0.5], ["B", "4g", 0.3787, 0.8787, 0]]}}, "notes_on_the_results": {"notes": ["The formation energy is relative to hcp Sc (ferromagnetic in r²SCAN, unlike the real metal; the moments lower that metal by about 40 meV per Sc atom), ω-Zr (lower in r²SCAN than its usual form), fcc Rh and α-rhombohedral B.", "No lower state came from starting with parallel spins.", "Its electrons could fill whole bands, but these overlap the next by at least 1.63 eV."]}, "run_times": {"relaxation_and_ground_state": ["The learned potential PET-MAD, first guess at the structure, which DFT may not use (20 atoms): 12 s on 4 vCPUs (Intel Xeon).", "r²SCAN single point, 4 runs (20 atoms): from 19 s (108 k-points, light settings) to 28 s (108 k-points, spin-polarised, light settings) on 4 vCPUs (Intel Xeon), summing to 1.7 min.", "r²SCAN single point (20 atoms, 324 k-points): 9 s on 16 vCPUs (AMD EPYC).", "r²SCAN relaxation, 2 runs (20 atoms): 15 s (144 k-points, 5 steps) and 27 s (324 k-points, 3 steps) on 16 vCPUs.", "r²SCAN single point with band energies (20 atoms, 162 k-points, bands at 108 k-points): 22 s on 16 vCPUs (Intel Xeon).", "Together these used 27 vCPU-minutes."]}}